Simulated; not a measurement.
{"formula": "KCuHgBr4", "space_group": "P2_1/m", "property": "relaxed structure and formation energy", "method": {"name": "r²SCAN+rVV10", "program": "dft"}, "notes": ["The values with spin–orbit coupling rest on a further run, with no atom moved. All the others leave it out.", "The hull is built from a list of measured and predicted phases of these elements, in the same method. Most of those were relaxed by a learned potential and then loosely by DFT, which in a few left the potential's cell as it was.", "In our tests the cohesive energies of 22 transition metals missed by 0.4 eV per atom on average, and a compound carries its elements' errors in proportion.", "A label such as Br1 counts that element's sites, in the structure's order.", "The formation energy is relative to bcc K, fcc Cu, solid Hg and solid Br₂.", "Our list of phases has no other structure of this formula, so none was compared.", "r²SCAN binds monovalent Cu in halides too weakly against divalent Cu and the metal, by 0.3 to 0.5 eV for each Cu atom in our tests against measurement. So it makes the real CuCl, CuBr and CuI unstable, and halides with less Cu too stable.", "r²SCAN+rVV10 puts Cu's and Ag's filled d levels too high, so such a compound's gap is typically 1 to 2 eV too narrow, and can close."], "caution": "Some of these results are doubtful; see the notes after them.", "values": {"formation_energy_eV_per_atom": -0.874, "energy_above_hull_meV_per_atom": 39, "cohesive_energy_eV_per_atom": 2.55, "band_gap_eV": 1.13, "gap_is_direct": true, "least_direct_gap_eV": 1.13, "density_g_per_cm3": 5.21, "volume_Å3_per_atom": 28.37, "magnetic_order": "none", "formation_energy_with_spin_orbit_eV_per_atom": -0.87, "band_gap_with_spin_orbit_eV": 1.12, "least_direct_gap_with_spin_orbit_eV": 1.12, "dimensions_of_bonding": 3, "is_polar": false, "nearest_neighbours_Å": {"Cu–Br": 2.4, "Hg–Br": 2.55, "K–Br": 3.3}, "neighbours": {"K": "11 Br at 3.30 to 4.09 Å and 1 Cu at 3.53 Å", "Cu": "4 Br (2 at 2.40, 1 at 2.45 and 1 at 2.47 Å) and 1 Hg at 2.56 Å [CuBr₄, with angles of 100, 103, 112 and 122°]", "Hg": "6 Br (1 at 2.55, 2 at 2.85 and 3 at 3.20 to 3.26 Å) and 1 Cu at 2.56 Å [1 more Br at 3.78 Å]", "Br1": "1 Cu at 2.47 Å, 1 Hg at 2.55 Å (Cu–Br–Hg 98°) and 1 K at 3.30 Å", "Br2": "1 Cu at 2.45 Å, 1 Hg at 3.26 Å and 4 K (1 at 3.35, 1 at 3.48 and 2 at 3.87 Å)", "Br3": "1 Cu at 2.40 Å, 2 Hg at 2.85 and 3.20 Å and 3 K (1 at 3.59, 1 at 3.63 and 1 at 4.09 Å)"}, "lowest_mixture_of_other_formulas": [{"formula": "KHgBr3", "space_group": "Pnma", "share_of_atoms": 0.714, "formation_energy_eV_per_atom": -1.136, "structure_is_by_analogy": true}, {"formula": "Cu3Br4", "space_group": "P-43m", "share_of_atoms": 0.25, "formation_energy_eV_per_atom": -0.405, "structure_is_from": "OQMD"}, {"formula": "Cu", "share_of_atoms": 0.036}], "energy_above_that_mixture_meV_per_atom": 39}, "structure": {"cell": {"a": 5.972, "b": 7.667, "c": 9.176, "beta": 109.05}, "sites": [["K", "2e", 0.2721, 0.25, 0.0678], ["Cu", "2e", 0.874, 0.25, 0.6871], ["Hg", "2e", 0.2015, 0.25, 0.564], ["Br", "2e", 0.5323, 0.25, 0.4456], ["Br", "2e", 0.6636, 0.25, 0.876], ["Br", "4f", 0.0788, -0.0247, 0.7337]], "relaxed_in": "r²SCAN+rVV10", "before_relaxation": {"source": "a calculated one from the Alexandria database", "space_group": "P2_1/m", "cell": {"a": 7.081, "b": 7.744, "c": 8.813, "beta": 104.77}, "sites": [["K", "2e", 0.2336, 0.25, 0.0783], ["Cu", "2e", 0.7954, 0.25, 0.7081], ["Hg", "2e", 0.2735, 0.25, 0.6392], ["Br", "2e", 0.5168, 0.25, 0.4612], ["Br", "2e", 0.6056, 0.25, 0.9043], ["Br", "4f", 0.032, 0.0132, 0.7273]]}}, "notes_on_the_results": {"notes": ["DFT reaches this structure both by itself and after a learned potential has taken the relaxation's first steps. No distortion of lower symmetry was looked for, except any that an order of spins or orbitals brings, so the crystal may be unstable against one.", "The crystal's relaxation moved far from the starting structure.", "Through its 4 Br, Cu shares edges with 2 Hg, and corners with 2 Hg. Through its 6 Br, Hg shares edges with 2 Cu and 2 Hg, and corners with 2 Cu. That count leaves out K.", "No lower state came from starting with parallel or opposed spins.", "The band gap is direct, at Γ."], "on_the_method": {"known_error": "On compounds with a large volume per atom in our tests, it missed measured formation enthalpies by 0.06 eV per atom and volumes by 1.7% on average. Its competing phases and elements may have used any of our builds. Put on one zero, their energies agreed within 0.13 meV per atom in nine of ten, but about one magnetic run in fifty ended in another state."}}, "run_times": {"relaxation_and_ground_state": ["The learned potential PET-MAD, first guess at the structure, which DFT may not use (14 atoms): 14 s on 4 vCPUs (AMD EPYC).", "r²SCAN+rVV10 single point, 5 runs (14 atoms): from 8 s (20 k-points, light settings) to 45 s (24 k-points, spin-polarised) on 4 vCPUs (Intel Xeon), summing to 2.2 min.", "r²SCAN+rVV10 single point, 2 runs (14 atoms): 8 s (128 k-points) and 11 s (120 k-points) on 16 vCPUs.", "r²SCAN+rVV10 relaxation, 6 runs (14 atoms): from 7 s (24 k-points, 2 steps) to 32 s (48 k-points, 15 steps) on 16 vCPUs (Intel Xeon), summing to 87 s.", "r²SCAN+rVV10 single point with band energies (14 atoms, 24 k-points, bands at 76 k-points): 10 s on 16 vCPUs (Intel Xeon).", "r²SCAN+rVV10 single point with band energies (14 atoms, 24 k-points, bands at 5 k-points): 26 s on 4 vCPUs (Intel Xeon).", "r²SCAN+rVV10+SOC single point with band energies (14 atoms, 20 k-points, bands at 12 k-points): 18 s on 16 vCPUs (Intel Xeon).", "Together these used 47 vCPU-minutes."]}}